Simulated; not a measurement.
{"formula": "Ba2Cu2CoO2S2", "space_group": "I4/mmm", "property": "Bader charges", "method": {"name": "r²SCAN, with Bader's analysis of the density", "program": "our DFT code", "known_error": "In our tests on over 100 crystals, our DFT code's and VASP's mean charges of an element differed by 0.01 e in the median, and by about 0.3 e at most, in perchlorates, where our DFT code's match a calculation with all the electrons."}, "notes": ["A Bader charge is not an oxidation state: in a salt it's usually smaller, and in an alloy it also counts how the atoms share the space.", "Our own script averages the atoms' charges, and gives any maximum of the density on a bond between two like atoms of a non-metal or metalloid to those atoms.", "The remaining notes are on the crystal's structure and ground state.", "r²SCAN can choose the wrong magnetic order, or give one to a crystal that really has none.", "r²SCAN puts the magnetic metals Cr, Fe and Co too low in energy beside many of their compounds, so this crystal's energy above the hull may be too high."], "caution": "The crystal's structure or ground state is in some doubt; see the notes after the results.", "values": {"mean_charges_e": {"Ba": 1.46, "Cu": 0.45, "Co": 1.16, "O": -1.34, "S": -1.15}, "mean_basin_volumes_Å3": {"Ba": 23.1, "Cu": 12.8, "Co": 11.8, "O": 12.7, "S": 23.2}}, "structure": {"cell": {"a": 4.006, "c": 19.366}, "sites": [["Ba", "4e", 0, 0, 0.4036], ["Cu", "4d", 0, 0.5, 0.25], ["Co", "2a", 0, 0, 0], ["O", "4c", 0, 0.5, 0], ["S", "4e", 0, 0, 0.1812]], "relaxed_in": "r²SCAN", "starting_structure": "a calculated one from the Materials Project"}, "ground_state": {"method": "r²SCAN", "program": "our DFT code", "energy_above_hull_meV_per_atom": 90, "magnetic_order": "antiferromagnetic"}, "notes_on_the_results": {"notes": ["The remaining notes are on the crystal's structure and ground state.", "In its magnetic order, a distortion strains the crystal by up to 0.9%, which is averaged out in the structure that is given.", "Without a U, the gap in r²SCAN of a compound with moments on an open d shell can be several times too narrow."]}, "run_times": {"this_property": ["Our DFT code, r²SCAN single point with Bader charges (18 atoms, 128 k-points, spin-polarised): 35 s on 16 vCPUs (AMD EPYC)."]}}